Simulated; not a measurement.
{"title": "the first reaction of H• near the Ge–Si back bond of (*Si)₂GeH₂, on Si₀.₅Ge₀.₅(100)-(2×1), with one H on each dimer atom (after 1 H₂), at site 3", "sort": "an etchant's first reaction at a bond", "process": "chemical etching, by neutral molecules or atoms in a vacuum, with no ions, light or solvent", "equation": "the surface + H(g) → H (on its neighbour Si47), with the surface's Ge38–Si47 parted", "notation": "A star marks an atom that is bound to the rest of the solid, a dot a dangling bond, and (g) one molecule or atom in the gas.", "surface": "Si₀.₅Ge₀.₅(100)-(2×1), with one H on each dimer atom. The surface had already been through (*Si)₂(*SiH)GeH + H₂(g) → (*Si)₂GeH₂ + *SiH₂. Each earlier step gave the lowest such product that a search found, whatever its barrier.", "molecules": ["H, hydrogen atom"], "method": {"slab": "The slab was cut from the bulk crystal, with 7 atomic layers and an H-capped back. The lowest 2 layers and their H are held. For this record DFT relaxed all but the 32 held atoms of the slab's 82 (Ge₂₈Si₂₈H₂₆), in a periodic cell of 11.07 by 11.07 Å at 90° (1.22 nm²) that is 25 Å high.", "dft": "Plane-wave PAW DFT, with a cutoff of 510 eV (around which the plane waves fade out), a 2×2 mesh of k-points shifted from Γ by 0.5 and 0.5 of a step, Gaussian smearing of 0.01 eV and a dipole correction. Each gas is one molecule in a box, at the same cutoff. Structures were converged on r²SCAN+rVV10's own forces, to 0.03 eV/Å unless a doubt says otherwise, by our optimiser, in which a learned potential only chooses the next point. Each energy is then a single point with a search for lower electronic states, magnetic ones included. The values in HSE06-D3(BJ), rev-vdW-DF2 and RPBE are such single points on r²SCAN+rVV10's structures, and not those methods' own minima or saddles. RPBE has no dispersion term, so can put a state that dispersion binds, as it does a large adsorbed molecule, far too high.", "search": "Paths were searched with the potential PET-MAD (PET-MAD-S 1.6, learned from r²SCAN without spin), with D3(BJ) added. From 3 choices of reacting atoms it relaxed 80 poses with the bonds half made, tried to climb from 4 of them to saddles, and drove the bonds from 10 other starts, and found 6 paths, repeats included. The choices were of these sorts: at the reacting atom; at its neighbour. One of the lowest paths was then tried in DFT. A lower path, or another reaction altogether, may exist. Any barrier between the gas and the path's start wasn't searched for in DFT. Beside those counts, a second search from 25 new starts, with another learned potential, offered DFT no further path. Paths that begin after some other reaction were refused.", "clusters": "A value “on a cluster” is the slab's in HSE06-D3(BJ), plus the named method's less HSE06-D3(BJ)'s on H19Ge6Si3, which is cut from each structure around the reacting atoms, with H on its 14 cut bonds. A gas is its own cluster. Those runs are the DFT code's, all-electron and scalar-relativistic, with the functionals in x2c-TZVPPall with added diffuse functions, and with no counterpoise correction. Whatever the cluster leaves out, such as most of a molecule's binding by dispersion, stays the hybrid's. As a test of the cut, the change from r²SCAN+rVV10 to HSE06-D3(BJ) in the reaction energy differs by 0.01 eV between cluster and slab, or 1% of that value.", "zero_point_terms": "They are harmonic, from the vibrations of 9 atoms at and around the reacting bonds, with all the others held.", "warnings": "The optimiser's points go through the program's interface for dynamics, which can warn of a trajectory's energy whenever the search jumps to an unrelated structure. A real change of electronic state at a given structure shows against its single point, and is then listed as a doubt."}, "known_errors": ["For five abstractions of H from silanes and germane by H or Br atoms in the gas, whose measured activation energies are 0.03 to 0.22 eV, r²SCAN+rVV10 and HSE06-D3(BJ) gave no barrier, and CCSD(T) on r²SCAN+rVV10's paths was 67% too low, so all missed our mark. The highest step of one atom's removal didn't predict the measured activation energies of eight whole etches of Si and SiO₂, and missed our mark. Three of those, all by halogens or their atoms, had a stage for which no path to a stable product was found, and the other five were off by 0.8 eV on average (about 80%).", "In a random 44 steps with a whole barrier, a harder search from another seed moved that by a mean 0.04 eV (3%), and lowered no highest saddle by over 0.05 eV, but in two it found only a barrier 0.3 or 0.5 eV (5 or 48%) higher. Of eight with a partial or stray path, it lowered one by 1.05 eV (75% of those barriers' mean). Of 11 with no barrier, it gave a saddle in one. ", "Energies are electronic ones, extrapolated to no smearing, with no zero-point, thermal or entropy terms and no spin–orbit coupling. They hold for this slab and coverage, and the slab's size wasn't varied for this case.", "A surface that earlier steps prepared may not be in its lowest form. ", "Only this bond was searched, so the etchant may react more easily at another. "], "doubts": ["Semilocal DFT spreads an unpaired electron too widely, which usually lowers a radical's barriers, and can remove them.", "The alloy is one random arrangement, with each layer half Ge and every dimer Si–Ge, whereas Ge gathers at a real face.", "Some of these results are doubtful; see the notes after them."], "reacting_bonds": {"mechanism_searched": "A search for the cleavage of just this bond found no path from the whole etchant and surface. So this one asked only for the radical's binding to either of its atoms, and the equation tells what followed. A further try then did find a path for that cleavage, which has a record of its own.", "how_the_search_began": "at its neighbour", "bonds_to_form": ["Si47–H83"]}, "outcome": "No barrier was found along this path. DFT followed it downhill to the reacted state. It starts 0.10 eV below the reactants apart, with the gas's nearest atom 2.4 Å from one of the surface's.", "values": [{"quantity": "barrier from the path's start to its end", "definition": "No saddle was found, in r²SCAN+rVV10. The other methods didn't test that.", "eV": {"r²SCAN+rVV10": 0.0}}, {"quantity": "reaction energy", "definition": "The energy of the path's end less that of the reactants apart. It's negative where the step releases energy. The product is the minimum in which this path ends, and may not be the lowest.", "eV": {"r²SCAN+rVV10": -1.02, "HSE06-D3(BJ)": -0.92, "rev-vdW-DF2": -1.19, "RPBE": -0.96, "ωB97M-V on a cluster": -1.0}, "agreement": "The slab's 3 methods with dispersion agree on the sign, and span 0.27 eV, or 26% of r²SCAN+rVV10's value. RPBE, without dispersion, has the same sign as r²SCAN+rVV10.", "zero_point_term_to_add_eV": {"r²SCAN+rVV10": 0.19}}], "notes": ["rev-vdW-DF2's values are less sure, since the program warned of the path's end (changed spin)."], "states": {"about": "All of these are r²SCAN+rVV10's, unless a key names another method. An atom's number is its place in the cell, and a bonded neighbour is any atom within about 1.3 times the sum of the covalent radii, which at a saddle can be a mere contact. Energies count from the surface before the step, with any arriving gas far away. Stiff vibrations are the harmonic ones above 1300 cm⁻¹, of the atoms around the reacting bonds alone. Bader's charges are left out where their basins were doubtful, and on a slab with covalent bonds between like atoms, where their signs can mislead. Löwdin's are on another scale, and are too positive by the electrons that their orbitals miss, as their mean shows. Atoms' moments are Hirshfeld's. A slab's gap and edges are those of the whole thin slab at its k-points, surface states and underside included, so they aren't the material's own. Those points omit Γ, so they can overstate even the slab's gap, and serve only to compare states. The dipole is the whole cell's, and is positive where its positive end is on top.", "in_order": [{"state": "the surface before the step", "is": "a minimum", "stiff_vibrations_per_cm": [2065, 2109, 2158], "bonded_neighbours_Å": {"Si47": "Si55 2.36, Ge38 2.38, Ge50 2.39, Ge39 2.40"}, "loewdin_charges_e": {"Si47": 0.09, "mean of all atoms": 0.03}, "gap_eV": {"r²SCAN+rVV10": 1.72, "HSE06-D3(BJ)": 2.12}, "band_edges_from_the_vacuum_eV": {"r²SCAN+rVV10": {"highest_filled": -5.07, "lowest_empty": -3.34}, "HSE06-D3(BJ)": {"highest_filled": -5.27, "lowest_empty": -3.15}}, "dipole_e_Å": 0.01}, {"state": "the arriving gas", "is": "an atom of H", "bonded_neighbours_Å": {"H83": "none"}, "loewdin_charges_e": {"H83": 0.0, "mean of all atoms": 0.0}, "moments_muB": {"molecule": 1.0, "H83": 1.0}}, {"state": "the path's start", "is": "no minimum, but the point from which DFT's free relaxation began, as the potential's search placed it", "energy_eV": -0.1, "lengths_Å": {"Si47–H83": 3.62}}, {"state": "the path's end", "is": "a minimum", "energy_eV": -1.02, "lengths_Å": {"Si47–H83": 1.51}, "stiff_vibrations_per_cm": [2020, 2060, 2110, 2141], "bonded_neighbours_Å": {"Si47": "H83 1.51, Si55 2.37, Ge50 2.40, Ge39 2.42", "H83": "Si47 1.51"}, "loewdin_charges_e": {"Si47": 0.15, "H83": -0.07, "mean of all atoms": 0.03}, "moments_muB": {"cell": 1.0, "Ge38": 0.4}, "gap_eV": {"r²SCAN+rVV10": 0.53, "HSE06-D3(BJ)": 0.83}, "dipole_e_Å": -0.05, "other_bonds_since_the_reactants": "Ge38–Si47 parted"}]}, "structures": {"about": "Positions in Å of the reacting groups and the atoms that hold them, with the vacuum along +z. The minima and saddles are r²SCAN+rVV10's. The slab is periodic in its plane, so two bonded atoms may be printed a cell apart.", "the path's start": "Ge38 11.00 8.29 12.43; Ge39 8.35 11.09 12.60; Si47 9.75 9.66 13.92; Ge50 8.21 8.39 15.23; Si55 11.58 10.60 15.08; H83 8.95 10.95 17.22", "the path's end": "Ge38 10.99 8.32 12.45; Ge39 8.35 11.08 12.61; Si47 9.42 10.14 14.55; Ge50 8.14 8.29 15.37; Si55 11.68 10.57 15.15; H83 8.89 11.18 15.51"}, "notes_on_the_results": {"doubts": ["By the path's end, Ge38–Si47 parted too. The search didn't ask for that, and the energies include it."]}, "run_times": ["search for the lowest product with the learned potential PET-MAD and D3(BJ), 2 runs (82 to 83 atoms): 225 to 253 s each on 16 vCPUs (AMD EPYC, Intel Xeon).", "r²SCAN+rVV10 relaxation, with the learned potential PET-MAD choosing the steps, 11 runs (80 to 83 atoms): 28 to 655 s each on 16 vCPUs (AMD EPYC, Intel Xeon).", "r²SCAN+rVV10 single point, with a search for lower electronic states, 15 runs (80 to 83 atoms): 54 to 532 s each on 16 vCPUs (AMD EPYC, Intel Xeon).", "r²SCAN+rVV10 relaxation of a molecule in the DFT code, with the learned potential PET-MAD choosing the steps, 2 runs (1 to 2 atoms): 10 to 36 s each on 8 vCPUs (AMD EPYC).", "r²SCAN+rVV10 single point of a molecule in the DFT code, with a search for lower electronic states, 2 runs (1 to 2 atoms): 17 to 39 s each on 8 vCPUs (AMD EPYC).", "relaxations with the learned potential PET-MAD and D3(BJ) (82 atoms): 83 s on 8 vCPUs (AMD EPYC).", "search for the step's paths with the learned potential PET-MAD and D3(BJ), 2 runs (83 atoms): 306 to 1,896 s each on 16 vCPUs (AMD EPYC, Intel Xeon).", "starts for a second search with the learned potential PET-MAD and D3(BJ), 2 runs (83 atoms): 93 to 209 s each on 8 vCPUs (AMD EPYC, Intel Xeon).", "searches for saddles and their ends with a learned potential, and not DFT, 2 runs (83 atoms): 52 to 120 s each on one shared H100.", "rev-vdW-DF2 single point of a molecule in the DFT code, with a search for lower electronic states (1 atoms): 11 s on 8 vCPUs (AMD EPYC).", "RPBE single point of a molecule in the DFT code, with a search for lower electronic states (1 atoms): 8 s on 8 vCPUs (AMD EPYC).", "HSE06-D3(BJ) single point of a molecule in the DFT code, with a search for lower electronic states (1 atoms): 8 s on 8 vCPUs (AMD EPYC).", "rev-vdW-DF2 single point, with a search for lower electronic states, 5 runs (82 to 83 atoms): 54 to 367 s each on 16 vCPUs (AMD EPYC, Intel Xeon).", "RPBE single point, with a search for lower electronic states, 5 runs (82 to 83 atoms): 53 to 170 s each on 16 vCPUs (AMD EPYC, Intel Xeon).", "HSE06-D3(BJ) single point, with a search for lower electronic states, 4 runs (82 to 83 atoms): 15 to 19 s each on one H200.", "r²SCAN+rVV10 force constants by finite differences in the DFT code, 6 runs (82 to 83 atoms): 342 to 1,584 s each on 16 vCPUs (AMD EPYC, Intel Xeon).", "r²SCAN+rVV10 force constants by finite differences in the DFT code (1 atoms): 29 s on 8 vCPUs (AMD EPYC).", "r²SCAN+rVV10 search for saddles and their ends in the DFT code, with the learned potential PET-MAD choosing the steps (83 atoms): 502 s on 16 vCPUs (AMD EPYC).", "single points of a molecule or a capped cluster in HSE06-D3(BJ), ωB97M-V, r²SCAN+rVV10, in a triple-zeta basis, in the DFT code, 5 runs (1 to 28 atoms): 4 to 90 s each on 8 vCPUs (AMD EPYC, Intel Xeon).", "search for open lines to the bond with the learned potential PET-MAD and D3(BJ) (83 atoms): 365 s on 16 vCPUs (AMD EPYC).", "r²SCAN+rVV10 search for a direct attack in the DFT code, with the learned potential PET-MAD choosing the steps, 5 runs (83 atoms): 467 to 4,764 s each on 16 vCPUs (AMD EPYC, Intel Xeon).", "first guesses at the step's saddles with the learned potential PET-MAD and D3(BJ) (83 atoms): 260 s on 16 vCPUs (AMD EPYC).", "relaxations with a learned potential, and not DFT (83 atoms): 36 s on one shared H100.", "checks of the proposed structures with the learned potential PET-MAD and D3(BJ) (83 atoms): 22 s on 8 vCPUs (AMD EPYC).", "search for an intact product with the learned potential PET-MAD and D3(BJ) (83 atoms): 333 s on 16 vCPUs (AMD EPYC).", "HSE06-D3(BJ) single point, with a search for lower electronic states (83 atoms): 970 s on 16 vCPUs (Intel Xeon).", "CCSD(T) of a molecule or a capped cluster in a triple-zeta basis, with MP2 in a quadruple-zeta one, in the DFT code, 2 runs (20 to 21 atoms): 74 to 393 s each on 16 vCPUs (AMD EPYC, Intel Xeon).", "CCSD(T) of a molecule or a capped cluster in a triple-zeta basis, with MP2 in a quadruple-zeta one, in the DFT code (1 atoms): 3 s on 8 vCPUs (AMD EPYC)."]}